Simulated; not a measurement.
{"formula": "Cs2NpI5Br", "space_group": "I4mm", "property": "Mössbauer parameters", "of": {"nucleus": "237Np"}, "method": {"name": "r²SCAN", "program": "dft", "known_error": "In our tests its isomer shifts missed 6 measured ones by 6 mm/s on average, of a range of 92."}, "notes": ["The parameters are for atoms at rest. They are calculated with harder PAW data than usual. Velocities are for the γ ray of 59.54 keV. They are calculated without the U, on the structure and in the magnetic order that r²SCAN+U gave. The coupling is eQVzz, for the ground level's tabulated quadrupole moment Q of +3886 mb (Stone, IAEA, INDC(NDS)-0833, 2021).", "The isomer shift is against NpAl₂, from the density at the nucleus by a straight line that is fitted to the measured shifts of 6 sites. So few sites, of which only one is in a metal, make the known error itself unsure. The one of Np(VI) was missed by 16 mm/s when it was left out of the fit. We haven't compared this nucleus's calculated couplings with measured ones.", "Spin–orbit coupling is left out, which can move the gradients at and beside Np and I. In our tests it moved some heavy elements' by next to nothing, and Bi's in Bi₂Se₃ by over half.", "The gradients are those of the magnetic state, whose order, uneven filling of the orbitals or slight distortion can give a site a gradient or an asymmetry that the structure's symmetry forbids.", "The remaining notes are on the crystal's structure and ground state.", "The ground state's moments on neptunium are the spins alone, without the orbital moments that spin–orbit coupling brings. The real moments on neptunium, and their order, may be quite different, or they may vanish.", "With spin–orbit coupling a gap in r²SCAN+U is usually too narrow, so it needn't be nearer the real one than the gap without.", "r²SCAN+U can choose the wrong magnetic order, or give one to a crystal that really has none."], "caution": "The crystal's structure or ground state is in some doubt; see the notes after the results.", "structure": {"cell": {"a": 8.498, "c": 11.74}, "sites": [["Cs", "4b", 0, 0.5, 0], ["Np", "2a", 0, 0, 0.2466], ["I", "2a", 0, 0, 0.5019], ["I", "8c", 0.2503, 0.2503, 0.2507], ["Br", "2a", 0, 0, 0.0124]], "relaxed_in": "r²SCAN+U (U = 1 eV on Np)", "starting_structure": "a calculated one from the Alexandria database"}, "values": {"sites": {"Np": {"isomer_shift_mm_per_s": 1, "quadrupole_coupling_mm_per_s": null}}}, "ground_state": {"method": "r²SCAN+U", "program": "dft", "energy_above_hull_meV_per_atom": 3, "magnetic_order": "antiferromagnetic"}, "notes_on_the_results": {"notes": ["At Np the calculation gives a quadrupole coupling eQVzz of −14.95 mm/s, from Vzz = −7.64 along c (along its bonds to Br and I) and η = 0.01, with Vzz in 10²¹ V/m².", "No quadrupole coupling is given as a value, since the f shell may be partly filled, and this calculation can't be relied on for which of its orbitals are filled.", "No hyperfine field is given, since at Np it usually comes mostly from the 5f electrons' orbital moment, which needs spin–orbit coupling.", "The remaining notes are on the crystal's structure and ground state.", "The spins lie 8.4 Å or more apart and hardly couple, so they would be paramagnetic at all but the lowest temperatures.", "The electrons with a U may settle in several states, and this is the lowest that a search found in this cell."]}, "run_times": {"this_property": ["r²SCAN single point (18 atoms, 16 k-points, spin-polarised): 2.0 min on 4 vCPUs (Intel Xeon).", "r²SCAN single point (18 atoms, 63 k-points, spin-polarised): 70 s on 16 vCPUs (AMD EPYC).", "r²SCAN single point with electric field gradients (18 atoms, 63 k-points, spin-polarised, 800 eV cutoff): 4.6 min on 16 vCPUs (AMD EPYC).", "Together these used 1.7 vCPU-hours."]}}